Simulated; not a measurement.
{"formula": "RbNiInCl6", "space_group": "P312", "property": "band gap", "method": {"name": "HSE06, without phonons or spin–orbit coupling", "program": "dft", "known_error": "In our tests on 44 magnetic insulators of 3d metals, HSE06 missed the measured gap, mostly an edge of absorption, by 0.7 eV on average, and was usually too wide."}, "notes": ["The least direct gap is taken within one spin.", "HSE06's band edges were sought on its k-mesh, at points where the ground state's bands lie at or near their edges, and where its own levels pointed to a narrower gap. So a place that symmetry doesn't fix is usually taken from those bands, and is only rough.", "Excitations within a partly filled d shell can absorb light far below this gap.", "HSE06 with spin–orbit coupling isn't set up here for magnets.", "Spin–orbit coupling, which is left out, may change this gap.", "Coordinates of k are in the reciprocal axes of the conventional cell.", "The remaining notes are on the crystal's structure and ground state.", "r²SCAN+U+rVV10 can choose the wrong magnetic order, or give one to a crystal that really has none."], "caution": "The crystal's structure or ground state is in some doubt; see the notes after the results.", "values": {"band_gap_eV": 4.65, "gap_type": "between opposite spins", "valence_top_at": "near k = (0, 0, 0.22)", "conduction_bottom_at": "near k = (0.67, −0.33, 0.33)", "least_direct_gap_eV": 5.0, "least_direct_gap_at": "Γ", "band_gap_with_spin_orbit_eV": null, "sizes_of_the_largest_moments_within_atomic_spheres_μB": {"Ni": 1.7}}, "structure": {"cell": {"a": 6.369, "c": 7.298}, "sites": [["Rb", "1a", 0, 0, 0], ["Ni", "1d", "1/3", "2/3", 0.5], ["In", "1f", "2/3", "1/3", 0.5], ["Cl", "6l", 0.0128, 0.3717, 0.6928]], "relaxed_in": "r²SCAN+U+rVV10 (U = 2.4 eV on Ni)", "starting_structure": "a calculated one from the Alexandria database"}, "ground_state": {"method": "r²SCAN+U+rVV10", "program": "dft", "energy_above_hull_meV_per_atom": 25, "band_gap_eV": 3.58, "magnetic_order": "ferromagnetic", "kind_of_order_is_decided_in_this_method": false}, "notes_on_the_results": {"notes": ["The valence top is in the majority spin, and the conduction bottom in the other.", "The remaining notes are on the crystal's structure and ground state.", "The magnetic order is undecided, since the lowest states are too close to rank with confidence.", "The gap depends on the order: in r²SCAN+U+rVV10 and on the same k-points, another state, with opposed spins and no net moment, has a gap that is 0.06 eV wider."]}, "run_times": {"this_property": ["HSE06 single point with band energies (9 atoms, 3×3×3 k-mesh, bands at 6 k-points, spin-polarised): 76 s on 16 vCPUs (Intel Xeon)."]}}